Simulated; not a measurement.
{"material": "amorphous Hf₀.₉Ti₀.₁O₂ on SiGe", "family": "amorphous insulators on silicon, germanium and other cubic channels", "design": {"channel": "SiGe", "host": "Hf", "guest": "Ti", "share": 0.1, "nitrogen": 0}, "what": "band alignment of amorphous Hf₀.₉Ti₀.₁O₂ and SiGe(001), as the mean of 10 stacks", "method": "A stack is periodic, with two abrupt interfaces on SiGe(001), and has no native oxide, interlayer, hydrogen or fixed charge. The insulator has just enough extra anions to take the electrons of the faces' cut bonds. The channel is an unstrained, ordered cell of eight atoms, and not a random alloy. The insulator was melted and quenched between the faces by the learned potential PET-MAD, with every mass set to 25 u, under restraints that keep the channel whole, its back bonds free of anions, the anions apart and the film unpolarised. Then r²SCAN relaxed it for up to about eight steps at one k-point, with the channel's inner planes held, and lined up the two sides by the potentials at their atoms. The insulator's edges are medians over 6 cells of the glass alone, which PET-MAD quenched and r²SCAN relaxed. They are from PBE0 with 1/ε∞ of exact exchange, in one snapshot of PET-MAD's zero-point and 300 K vibrations. The channel's edges are HSE06's at r²SCAN's lattice, with the valence edge raised as spin–orbit coupling raises r²SCAN's. The code is our DFT code, but for the channel's lattice and spin–orbit shift and the glass's ε∞, which are VASP's. The optical permittivity is from r²SCAN in VASP.", "check_against_measurements": {"summary": "This method failed its check, against internal photoemission from one group on 12 channels and photoemission from seven groups on silicon. Between channels, a change in the insulator's conduction edge over the channel's valence edge was 0.68 eV off (root mean square), where 0.5 was allowed and predicting no change gives 0.70. A change of insulator was 0.69 eV off for electrons, against 0.64, and 0.87 for holes, against 0.92. Without silica, both were about twice as far off as predicting no change. Against internal photoemission, the conduction edges of insulators other than silica lay 0.5 eV too low on silicon, on average, and 0.5 eV too high on germanium. Barriers for holes were 0.7 eV too high on average, and Al₂O₃'s and HfO₂'s on silicon 0.9 to 2.3 eV too high. Nine of the alloy channels weren't compared, SiGe among them. The channel's gap, which the barrier for electrons subtracts, is unchecked, as are the density, the permittivity and the bonds.", "properties": {}}, "caveats": ["The potential feels no long-range field, and it sets where the ions near the interface end up, and so the interface's dipole. Melting eight pairs again in r²SCAN moved their mean barriers by up to 0.7 eV, and the standard errors leave that out.", "A stack has a gap if r²SCAN gives it over 0.3 eV at its one k-point. The others are averaged in, and the mean is unsound if they are the majority.", "By our own rule, a cell is partly crystallised if its cations' strongest Bragg peak is over half a perfect crystal's. Glassy ones have 0.15 to 0.4 of it, and some lie between.", "The hybrid's gaps of these glasses can miss those of real films by about 2 eV either way. Silica's is 9.9 eV against a measured 8.9 (Afanas'ev and Stesmans, 2000)."], "percent_of_stacks_with_a_gap": 100.0, "channel_gap_ev": 0.881, "values": {"electron_barrier_ev": 1.867, "hole_barrier_ev": 3.077, "insulator_gap_ev": 5.824, "density_g_cm3": 8.658, "optical_permittivity": 4.245}, "standard_errors_of_sampling": {"electron_barrier_ev": 0.166, "hole_barrier_ev": 0.125, "insulator_gap_ev": 0.109, "density_g_cm3": 0.12, "optical_permittivity": 0.05}, "standard_deviation_between_stacks_ev": 0.386, "with_the_glass_edges_from": {"r2scan": {"electron_barrier_ev": 0.898, "hole_barrier_ev": 2.249}, "hse06": {"electron_barrier_ev": 1.472, "hole_barrier_ev": 2.942}, "dielectric_dependent_pbe0_at_rest": {"electron_barrier_ev": 1.813, "hole_barrier_ev": 3.253}}, "partly_crystallised_but_counted_with_the_rest": {"stacks": "0 of 10", "cells_of_the_glass": "0 of 6"}, "definitions": "The barrier for holes is the channel's valence edge less the insulator's, and that for electrons is the insulator's conduction edge less the channel's. By our own rule, the glass's valence edge passes over one filled level for every 20 anions, which in oxides usually puts it 0.2 to 0.7 eV under the highest, and with nitrogen can put it further. Its conduction edge passes over up to as many empty levels that are spread over fewer than ten atoms.", "run_times": ["r²SCAN and HSE06 on the channel's crystal in our DFT code (8 atoms): 40 s on 16 vCPUs (AMD EPYC).", "melt, quench and vibrations of the glass with PET-MAD, 6 runs (99 atoms): 1,401 to 1,451 s each on 4 vCPUs (AMD EPYC).", "r²SCAN relaxation of the glass in our DFT code, 6 runs (99 atoms): 182 to 562 s each on 16 vCPUs (AMD EPYC).", "levels of the glass in our DFT code, once with HSE06 and twice with dielectric-dependent PBE0, 6 runs (99 atoms): 435 to 839 s each on 16 vCPUs (AMD EPYC, Intel Xeon).", "melt and quench of the insulator on the channel with PET-MAD, 10 runs (221 atoms): 618 to 2,094 s each on 16 vCPUs (AMD EPYC, Intel Xeon).", "r²SCAN relaxation of the stack in our DFT code, 10 runs (221 atoms): 302 to 654 s each on 16 vCPUs (Intel Xeon)."]}